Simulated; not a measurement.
{"formula": "Y2Ir3PtGe4", "space_group": "P-4m2", "property": "orbital make-up of the electronic states", "method": {"name": "r²SCAN, with Löwdin's projections of the states", "program": "our DFT code", "known_error": "In our tests on 61 crystals, our DFT code and VASP agreed within 0.05 eV on a centre and 1 point on a share nine times in ten, but another choice of orbitals often changes a share by 10 to 60% of itself, and typically moves a centre by 0.1 eV, or by 0.3 for an early metal's d and 0.7 for a metal's p."}, "notes": ["Our DFT code projects the states on free atoms' orbitals, made orthogonal by Löwdin's method, and our own script averages over energy, so counts and shares are approximate.", "A shell's centre is the mean energy of the middle 80% of its filled states, over all its element's atoms, and its marks are the means around their 10% and 90% points. Its count includes its share of the bonds, so a formally empty shell has one too.", "Energies are from the Fermi level, and states are counted down to −12 eV, or −17 for Y 4d, Ge 4s and Ge 4p. A shell may have gaps between its marks, so its centre is a mean and needn't be a level. Weight in a distant band can pull a mark far out, and the centre too.", "Densities of states are of both spins, and are converged to about 5%, except beside narrow peaks and in dips. Those at the Fermi level are averaged over about 0.1 eV, so beside a steep edge they take in its tail.", "The rest of the states lies in shells that aren't named, such as most elements' outer s, or in no orbital, as between the atoms. Most metals' empty p shells aren't projected on, so their neighbours' counts and shares take in part of that weight.", "The d shell of Y is wide enough to take in part of the neighbours' states, so its weight in the filled states and at the Fermi level can be too high.", "These states are calculated without spin–orbit coupling, which would split Ir 5d and Pt 5d."], "values": {"filled_shells": {"Y 4d": {"electrons_per_atom": 2.0, "centre_eV": -2.83, "lower_mark_eV": -8.3, "upper_mark_eV": -0.3}, "Ir 5d": {"electrons_per_atom": 8.1, "centre_eV": -3.22, "lower_mark_eV": -5.7, "upper_mark_eV": -1.3}, "Pt 5d": {"electrons_per_atom": 8.9, "centre_eV": -4.27, "lower_mark_eV": -6.2, "upper_mark_eV": -2.3}, "Ge 4s": {"electrons_per_atom": 1.3, "centre_eV": -9.75, "lower_mark_eV": -11.6, "upper_mark_eV": -4.1}, "Ge 4p": {"electrons_per_atom": 2.8, "centre_eV": -4.26, "lower_mark_eV": -7.1, "upper_mark_eV": -0.8}}, "states_at_the_fermi_level_per_eV_per_atom": 0.34, "mean_states_per_eV_per_atom_in_ranges_from_the_fermi_level": {"−1.5 to 0 eV": 0.49, "−0.3 to 0 eV": 0.42, "0 to 0.3 eV": 0.36, "0 to 1.5 eV": 0.41}, "shares_at_the_fermi_level_percent": {"Ir 5d": 29, "Y 4d": 29, "Ge 4p": 27, "Pt 5d": 6, "Ge 4s": 2, "the rest": 7}, "states_at_the_fermi_level_per_eV_per_atom_of_its_element": {"Y 4d": 0.48, "Ir 5d": 0.33, "Pt 5d": 0.19, "Ge 4s": 0.021, "Ge 4p": 0.23}}, "structure": {"cell": {"a": 4.169, "c": 10.26}, "sites": [["Y", "2g", 0, 0.5, 0.2579], ["Ir", "1a", 0, 0, 0], ["Ir", "2g", 0, 0.5, 0.6291], ["Pt", "1b", 0.5, 0.5, 0], ["Ge", "1c", 0.5, 0.5, 0.5], ["Ge", "1d", 0, 0, 0.5], ["Ge", "2g", 0, 0.5, 0.8619]], "relaxed_in": "r²SCAN", "starting_structure": "a calculated one from the Alexandria database"}, "ground_state": {"method": "r²SCAN", "program": "our DFT code", "energy_above_hull_meV_per_atom": 34, "magnetic_order": "none"}, "notes_on_the_results": {"notes": ["Within 1.5 eV of the Fermi level the density of states, per eV and atom and averaged over about 0.1 eV, is highest (0.64) at −0.55 eV. Within 1.5 eV of the Fermi level it is lowest (0.28) at the upper end of that range."]}, "run_times": {"this_property": ["Our DFT code, r²SCAN single point with density of states (10 atoms, 324 k-points, 1,792-point k-mesh for the density of states): 30 s on 16 vCPUs (AMD EPYC)."]}}